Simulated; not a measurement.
{"formula": "W3MoSe2S6", "space_group": "P-6m2", "property": "second-order optical susceptibility", "method": {"name": "r²SCAN perturbation theory to third order, for the electrons at low frequency with the ions held, on the structure from r²SCAN+rVV10", "program": "The DFT code, with our own scripts for the figures over directions", "known_error": "In our tests on CdTe, ZnGeP₂, GaAs and ZnO, whose gaps in r²SCAN are under 1.5 eV, the largest entries were 1.2, 1.2, 1.35 and 3.2 times those measured with infrared light (ZnO's by Zu et al., arXiv:2304.14532), and a smaller entry was far rougher."}, "notes": ["The response has local fields but no excitons, and keeps r²SCAN's own gap, which is about 1.0 eV on its k-mesh, though a mesh can miss the band edges.", "d is half of χ⁽²⁾, in Voigt's notation with x along a and z along c. Symmetry, and Kleinman's at low frequency, gives the entries that aren't listed, and all change sign in the inverted crystal.", "A powder's d is Kurtz and Perry's root mean square over orientations, which ignores phase matching. The largest d is a size, without its sign.", "Miller's ratio is the powder's d over the cube of the mean linear susceptibility.", "A direction in square brackets is a lattice vector's.", "The values leave out spin–orbit coupling.", "The remaining notes are on the crystal's structure and ground state.", "With spin–orbit coupling a gap in r²SCAN+rVV10 is usually too narrow, so it needn't be nearer the real one than the gap without."], "caution": "The crystal's structure or ground state is in some doubt; see the notes after the results.", "values": {"powder_d_pm_per_V": 6.59, "largest_d_with_pump_and_harmonic_polarised_alike_pm_per_V": 9.55, "light_polarised_for_that_d": "along [1 −1 0]", "d_pm_per_V": {"d22": 9.55}, "refractive_indices_for_light_polarised": {"across c": 3.749, "along c": 2.403}, "miller_ratio_pm_per_V": 0.006}, "structure": {"cell": {"a": 3.202, "c": 25.292}, "sites": [["W", "1a", 0, 0, 0], ["W", "2h", "1/3", "2/3", 0.2546], ["Mo", "1b", 0, 0, 0.5], ["Se", "2h", "1/3", "2/3", 0.0673], ["S", "2g", 0, 0, 0.1932], ["S", "2g", 0, 0, 0.3159], ["S", "2h", "1/3", "2/3", 0.4389]], "relaxed_in": "r²SCAN+rVV10", "starting_structure": "a calculated one from the Alexandria database"}, "ground_state": {"method": "r²SCAN+rVV10", "program": "dft", "energy_above_hull_meV_per_atom": 26, "magnetic_order": "none"}, "notes_on_the_results": {"notes": ["The remaining notes are on the crystal's structure and ground state.", "The crystal's relaxation began in space group P3m1 with 12 atoms in the primitive cell, and ended within 0.03 Å of the higher symmetry of space group P-6m2.", "At its size, the gap in r²SCAN+rVV10 is typically 20 to 40% too narrow, by our tests, and can be under half the real one."]}, "run_times": {"this_property": ["r²SCAN DFPT Raman tensors and χ⁽²⁾ with their ground state (12 atoms, 49 k-points, 450-point k-mesh for the density and further k-points of its own for the field's response): 3.4 min on 16 vCPUs (AMD EPYC)."]}}